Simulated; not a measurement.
{"formula": "Ba2Au4Ge3Sb", "space_group": "P-4m2", "property": "Bader charges", "method": {"name": "r²SCAN, with Bader's analysis of the density", "program": "our DFT code", "known_error": "In our tests on over 100 crystals, our DFT code's and VASP's mean charges of an element differed by 0.01 e in the median, and by about 0.3 e at most, in perchlorates, where our DFT code's match a calculation with all the electrons."}, "notes": ["Sites are numbered by element in the order of the structure's list, and are given only where an element's atoms differ by 0.05 e or more.", "A Bader charge is not an oxidation state: in a salt it's usually smaller, and in an alloy it also counts how the atoms share the space.", "Our own script averages the atoms' charges, and gives any maximum of the density on a bond between two like atoms of a non-metal or metalloid to those atoms.", "Electrons between the atoms, as in an electride, count as an atom's unless the density has a maximum there.", "The values leave out spin–orbit coupling."], "structure": {"cell": {"a": 4.688, "c": 10.833}, "sites": [["Ba", "2g", 0, 0.5, 0.241], ["Au", "1a", 0, 0, 0], ["Au", "1b", 0.5, 0.5, 0], ["Au", "2g", 0, 0.5, 0.6395], ["Ge", "1c", 0.5, 0.5, 0.5], ["Ge", "2g", 0, 0.5, 0.8791], ["Sb", "1d", 0, 0, 0.5]], "relaxed_in": "r²SCAN", "starting_structure": "a calculated one from the Alexandria database"}, "values": {"mean_charges_e": {"Ba": 1.33, "Au": -0.76, "Ge": 0.09, "Sb": 0.1}, "charges_of_unlike_sites_e": {"Au1": -0.66, "Au2": -0.66, "Au3": -0.85}, "mean_basin_volumes_Å3": {"Ba": 25.5, "Au": 25.5, "Ge": 19.9, "Sb": 25.3}}, "ground_state": {"method": "r²SCAN", "program": "our DFT code", "energy_above_hull_meV_per_atom": 70, "magnetic_order": "none"}, "run_times": {"this_property": ["Our DFT code, r²SCAN single point with Bader charges (10 atoms, 384 k-points): 42 s on 4 vCPUs (AMD EPYC)."]}}